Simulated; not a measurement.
{"formula": "Rb3AlO3", "space_group": "C2/m", "property": "Seebeck coefficient against doping and temperature", "of": {"carriers": "electrons"}, "method": {"name": "Boltzmann equation at a constant relaxation time, on HSE06's bands with spin–orbit coupling, as our own script fitted them to its levels and r²SCAN's", "program": "The DFT code and BoltzTraP2 26.3.1", "known_error": "In our only tests with gaps over 1 eV in r²SCAN, on three oxides and TiCoSb, whose gaps reach 2.2 eV, it fell short of all 14 measured coefficients, typically by a third."}, "notes": ["BoltzTraP2 interpolated the bands from 128 k-points that symmetry leaves distinct, and misses further points near the edges by about 1 meV.", "Each mass is that of one parabolic band with as many electrons and the same conductivity or Seebeck coefficient.", "The values without an axis are for grains of all orientations side by side. In so low a symmetry the axes are the conductivity's principal ones, which are found anew at each doping and temperature.", "While one sign of carrier conducts, the coefficient depends on how the relaxation time changes with energy, and not on its length. The second set of values has scattering in proportion to the density of states, which in doped crystals missed measurements by more, nearly always falling short, and sometimes had the wrong sign.", "The highest power factor is sought among the dopings of 10¹⁷ to 10²¹ per cm³ that give the coefficient the carriers' own sign, and leave the Fermi level within 0.5 eV of the gap.", "Doping only moves the Fermi level in the static crystal's bands, which is crude at 10²¹ per cm³. Phonon drag and polarons are left out, and whether the crystal can be so doped or so heated isn't calculated.", "The remaining notes are on the crystal's structure and ground state.", "The gap in r²SCAN is typically 20 to 30% too narrow, by our tests."], "caution": "Some of these results are doubtful; see the notes after them.", "structure": {"cell": {"a": 7.27, "b": 11.414, "c": 6.773, "beta": 104.38}, "sites": [["Rb", "4g", 0, 0.1974, 0], ["Rb", "4h", 0, 0.268, 0.5], ["Rb", "4i", 0.3701, 0, 0.1528], ["Al", "4i", 0.1566, 0, 0.6457], ["O", "4i", 0.0979, 0, 0.3662], ["O", "8j", 0.226, 0.3735, 0.2387]], "relaxed_in": "r²SCAN", "starting_structure": "a calculated one from the Materials Project"}, "values": {"net_doping_per_cm3": [1e+18, 1e+19, 1e+20, 1e+21], "seebeck_coefficient_microvolt_per_K": {"300 K": [-374, -186, -55, null], "600 K": [-464, -269, -104, null], "900 K": [-517, -321, -142, null]}, "seebeck_coefficient_with_scattering_by_density_of_states_microvolt_per_K": {"300 K": [-326, -146, -34, null], "600 K": [-416, -224, -70, null], "900 K": [-467, -272, -101, null]}, "seebeck_coefficient_by_axis_microvolt_per_K": {"best conducting": {"300 K": [-374, -186, -55, null], "600 K": [-464, -269, -104, null], "900 K": [-517, -321, -142, null]}, "second": {"300 K": [-374, -186, -55, null], "600 K": [-464, -269, -103, null], "900 K": [-517, -321, -142, null]}, "third": {"300 K": [-374, -186, -55, null], "600 K": [-464, -270, -104, null], "900 K": [-517, -321, -142, null]}}, "conductivity_over_relaxation_time_1e18_per_ohm_m_s": {"300 K": [0.07, 0.7, 6.7, null], "600 K": [0.069, 0.68, 6.6, null], "900 K": [0.067, 0.67, 6.4, null]}, "conductivity_over_relaxation_time_by_axis_1e18_per_ohm_m_s": {"best conducting": {"300 K": [0.073, 0.73, 6.9, null], "600 K": [0.071, 0.71, 6.8, null], "900 K": [0.069, 0.69, 6.7, null]}, "second": {"300 K": [0.073, 0.73, 6.9, null], "600 K": [0.071, 0.71, 6.8, null], "900 K": [0.069, 0.69, 6.7, null]}, "third": {"300 K": [0.065, 0.64, 6.1, null], "600 K": [0.063, 0.63, 6.0, null], "900 K": [0.062, 0.61, 5.9, null]}}, "fermi_level_above_the_conduction_band_bottom_eV": {"300 K": [-0.05, 0.03, 0.19, null], "600 K": [-0.15, -0.02, 0.18, null], "900 K": [-0.27, -0.09, 0.16, null]}, "conductivity_mass_in_electron_masses": {"300 K": [0.4, 0.4, 0.42, null], "600 K": [0.41, 0.41, 0.43, null], "900 K": [0.42, 0.42, 0.44, null]}, "seebeck_mass_in_electron_masses": {"300 K": [0.39, 0.4, 0.4, null], "600 K": [0.4, 0.4, 0.4, null], "900 K": [0.4, 0.4, 0.41, null]}, "highest_power_factor_over_relaxation_time_1e10_W_per_m_K2_s": {"300 K": 2.6, "600 K": 7.2, "900 K": 13}, "doping_at_that_power_factor_per_cm3": {"300 K": 2e+19, "600 K": 6e+19, "900 K": 1e+20}, "seebeck_coefficient_at_that_power_factor_microvolt_per_K": {"300 K": -130, "600 K": -131, "900 K": -135}, "gap_of_these_bands_eV": 4.29}, "ground_state": {"method": "r²SCAN", "program": "dft", "energy_above_hull_meV_per_atom": 0, "magnetic_order": "none"}, "notes_on_the_results": {"notes": ["The bands are r²SCAN's, corrected by a fit to HSE06's own levels at 40 k-points. Near the edges the fit misses a point that is left out of it by about 5 meV, on average.", "The bands have a gap of 4.29 eV, against a gap of 3.42 eV in r²SCAN with spin–orbit coupling.", "Within 0.3 eV of their bottom, the conduction bands have minima at Γ (one valley).", "A null Seebeck coefficient at one doping is where the Fermi level would lie over 0.5 eV beyond the gap, which wasn't calculated.", "The remaining notes are on the crystal's structure and ground state.", "Learned potentials relaxed some other structures of this formula and put them higher, and DFT didn't calculate them, so one may still be lower."]}, "run_times": {"this_property": ["r²SCAN+SOC single point with band energies, 5 runs (14 atoms, 32 k-points): from 9 s (bands at 4 k-points) to 21 s (bands at 60 k-points) on 16 vCPUs (AMD EPYC), summing to 81 s.", "Gaussian-process model of a hybrid's correction to the bands, 3 runs: 2 s each on 4 vCPUs (AMD EPYC), summing to 6 s.", "HSE06+SOC single point with band energies, 2 runs (14 atoms, 18 k-points, light settings): 62 s (bands at 14 k-points) and 98 s (bands at 18 k-points) on 16 vCPUs (AMD EPYC).", "BoltzTraP2, band interpolation and Boltzmann transport (14 atoms, 11 bands, 128 irreducible k-points): 6 s on 4 vCPUs (AMD EPYC).", "BoltzTraP2, band interpolation and search for valleys (14 atoms, 11 bands, 128 irreducible k-points): 3 s on 4 vCPUs (AMD EPYC).", "Together these used 65 vCPU-minutes."]}}